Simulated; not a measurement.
{"formula": "NiPdGa", "space_group": "Cm", "property": "Bader charges", "method": {"name": "r²SCAN, with Bader's analysis of the density", "program": "our DFT code", "known_error": "In our tests on over 100 crystals, our DFT code's and VASP's mean charges of an element differed by 0.01 e in the median, and by about 0.3 e at most, in perchlorates, where our DFT code's match a calculation with all the electrons."}, "notes": ["Sites are numbered by element in the order of the structure's list, and are given only where an element's atoms differ by 0.05 e or more.", "A Bader charge is not an oxidation state: in a salt it's usually smaller, and in an alloy it also counts how the atoms share the space.", "Our own script averages the atoms' charges, and gives any maximum of the density on a bond between two like atoms of a non-metal or metalloid to those atoms.", "Electrons between the atoms, as in an electride, count as an atom's unless the density has a maximum there."], "values": {"mean_charges_e": {"Ni": -0.06, "Pd": -0.48, "Ga": 0.54}, "charges_of_unlike_sites_e": {"Ga1": 0.5, "Ga2": 0.58}, "mean_basin_volumes_Å3": {"Ni": 11.6, "Pd": 16.0, "Ga": 11.7}}, "structure": {"cell": {"a": 8.023, "b": 3.8, "c": 5.285, "beta": 102.69}, "sites": [["Ni", "2a", 0, 0, 0], ["Ni", "2a", 0.3178, 0, 0.1577], ["Pd", "2a", 0.3459, 0, 0.6791], ["Pd", "2a", 0.6432, 0, 0.3562], ["Ga", "2a", 0.6775, 0, 0.8825], ["Ga", "2a", 0.9694, 0, 0.4568]], "relaxed_in": "r²SCAN", "starting_structure": "a calculated one from the Alexandria database"}, "ground_state": {"method": "r²SCAN", "program": "our DFT code", "energy_above_hull_meV_per_atom": 63, "magnetic_order": "none"}, "notes_on_the_results": {"notes": ["The remaining notes are on the crystal's structure and ground state.", "Another structure of this formula, one from OQMD in space group Pnma, lies 20 meV per atom below the crystal."]}, "run_times": {"this_property": ["Our DFT code, r²SCAN single point with Bader charges (6 atoms, 1,296 k-points): 87 s on 4 vCPUs (Intel Xeon)."]}}